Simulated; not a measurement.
{"formula": "K2HgSnO4", "space_group": "C2", "property": "relaxed structure and formation energy", "method": {"name": "r²SCAN", "program": "dft", "known_error": "On oxides and halides in our tests, it missed measured formation enthalpies by 0.07 eV per atom and volumes by 1% on average. Its competing phases and elements may have used any of our builds. Put on one zero, their energies agreed within 0.13 meV per atom in nine of ten, but about one magnetic run in fifty ended in another state."}, "notes": ["A learned potential took the relaxation's first steps, and DFT finished it. No distortion of lower symmetry was looked for, except any that an order of spins or orbitals brings, so the crystal may be unstable against one.", "The values with spin–orbit coupling rest on a further run, with no atom moved. All the others leave it out.", "The hull is built from a list of measured and predicted phases of these elements, in the same method. Most of those were relaxed by a learned potential and then loosely by DFT, which in a few left the potential's cell as it was.", "A label such as K1 counts that element's sites, in the structure's order.", "Our list of phases has no other structure of this formula, so none was compared.", "The gap of an oxide of Zn, Cd, In or tetravalent Sn in r²SCAN is often half the real one."], "values": {"formation_energy_eV_per_atom": -1.394, "energy_above_hull_meV_per_atom": 82, "cohesive_energy_eV_per_atom": 3.49, "band_gap_eV": 1.8, "gap_is_direct": false, "least_direct_gap_eV": 2.36, "density_g_per_cm3": 5.42, "volume_Å3_per_atom": 17.67, "magnetic_order": "none", "formation_energy_with_spin_orbit_eV_per_atom": -1.392, "band_gap_with_spin_orbit_eV": 1.77, "least_direct_gap_with_spin_orbit_eV": 2.37, "dimensions_of_bonding": 3, "is_polar": true, "nearest_neighbours_Å": {"Sn–O": 1.94, "Hg–O": 2.08, "K–O": 2.61}, "neighbours": {"K1": "6 O (2 at 2.61, 2 at 2.70 and 2 at 3.02 Å)", "K2": "6 O (2 at 2.85, 2 at 2.86 and 2 at 2.89 Å) [KO₆ octahedron, angles 67 to 120°]", "Hg": "4 O (2 at 2.08 and 2 at 2.50 Å, the nearest two 167° apart) [HgO₄, with angles of 91, 97, 102 and 167°]", "Sn": "4 O (2 at 1.94 and 2 at 2.01 Å) [SnO₄ tetrahedron, angles 103 to 133°]", "O1": "1 Sn at 2.01 Å, 1 Hg at 2.08 Å (Sn–O–Hg 110°) and 3 K (1 at 2.61, 1 at 2.85 and 1 at 2.89 Å)", "O2": "1 Sn at 1.94 Å, 1 Hg at 2.50 Å and 3 K (1 at 2.70, 1 at 2.86 and 1 at 3.02 Å)"}, "shortest_distances_of_other_pairs_Å": {"Hg–Sn": 3.35, "K–Sn": 3.46, "K–K": 3.47, "K–Hg": 3.52}, "lowest_mixture_of_other_formulas": [{"formula": "K2Sn3O7", "space_group": "Pnma", "share_of_atoms": 0.5, "formation_energy_eV_per_atom": -1.886, "structure_is_from": "the Materials Project"}, {"formula": "K2HgO2", "space_group": "I4/mmm", "share_of_atoms": 0.417, "formation_energy_eV_per_atom": -1.197, "structure_is_from": "the Materials Project"}, {"formula": "HgO", "space_group": "Pnma", "share_of_atoms": 0.083, "formation_energy_eV_per_atom": -0.403, "structure_is_from": "the Materials Project"}], "energy_above_that_mixture_meV_per_atom": 82}, "structure": {"cell": {"a": 8.119, "b": 7.624, "c": 6.022, "beta": 130.67}, "sites": [["K", "2a", 0, 0, 0], ["K", "2b", 0, 0.2272, 0.5], ["Hg", "2a", 0, 0.5085, 0], ["Sn", "2b", 0, 0.7021, 0.5], ["O", "4c", 0.1657, 0.5384, 0.4449], ["O", "4c", 0.2138, 0.8029, 0.8865]], "relaxed_in": "r²SCAN", "before_relaxation": {"source": "a calculated one from the Alexandria database", "space_group": "C2", "cell": {"a": 8.268, "b": 7.9, "c": 6.107, "beta": 130.98}, "sites": [["K", "2a", 0, 0, 0], ["K", "2b", 0, 0.2395, 0.5], ["Hg", "2a", 0, 0.5095, 0], ["Sn", "2b", 0, 0.7084, 0.5], ["O", "4c", 0.1666, 0.5487, 0.4481], ["O", "4c", 0.2141, 0.8099, 0.8861]]}}, "notes_on_the_results": {"notes": ["Through its 4 O, Hg shares corners with 4 Sn. Through its 4 O, Sn shares corners with 4 Hg. That count leaves out K.", "The formation energy is relative to bcc K, solid Hg, grey Sn and O₂ molecules.", "No moments survive from a start with parallel spins.", "The band gap is indirect, from a point near k = (0.98, 0, −0.18) to Γ. The least direct gap lies at Γ. Here k is in the reciprocal axes of the conventional cell."]}, "run_times": {"relaxation_and_ground_state": ["The learned potential PET-MAD, first guess at the structure, which DFT may not use (8 atoms): 9 s on 4 vCPUs (AMD EPYC).", "r²SCAN single point, 3 runs (8 atoms): from 11 s (48 k-points) to 30 s (294 k-points) on 4 vCPUs (Intel Xeon), summing to 57 s.", "r²SCAN relaxation (8 atoms, 60 k-points, 6 steps): 22 s on 4 vCPUs (Intel Xeon).", "r²SCAN single point with band energies, 3 runs (8 atoms, 60 k-points): from 14 s (bands at 15 k-points) to 30 s (bands at 145 k-points) on 4 vCPUs (Intel Xeon), summing to 59 s.", "r²SCAN+SOC single point with band energies (8 atoms, 48 k-points, bands at 12 k-points): 29 s on 4 vCPUs (Intel Xeon).", "Together these used 12 vCPU-minutes."]}}